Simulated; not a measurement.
{"formula": "Ag2SnSe2", "space_group": "C2/c", "property": "optical response and colour of a metal", "method": {"name": "r²SCAN+rVV10", "program": "dft", "known_error": "In our tests on 21 metals, its reflectance near 633 nm missed the measured one by 4 percentage points in the median, but by 19 to 28 in copper, TiN and AuAl₂, and in an earlier test by 38 in VN."}, "notes": ["The spectrum is that of independent particles, without local fields or spin–orbit coupling. The free electrons' damping isn't calculated, but taken as 0.1 eV. The transitions between bands are smeared by 0.1 eV, and their lifetimes, which would smooth peaks and dips, are left out.", "A reflectance is a flat surface's at normal incidence, and the colour is that of its mirror reflection in daylight. They and ε are means over polarisations. The film is free-standing and has that mean ε, and the sunlight is AM1.5G. The sphere is far smaller than the wavelength, and a value for a range is a mean over photon energy.", "r²SCAN+rVV10 puts the filled d bands of Ag too high, so any transitions from them begin too low, in a true metal by some tenths of an eV.", "The remaining notes are on the crystal's structure and ground state.", "r²SCAN+rVV10 puts Cu's and Ag's filled d levels too high, so such a compound's gap is typically 0.6 to 1.1 eV too narrow, and can close."], "values": {"unscreened_plasma_energy_of_free_electrons_eV": null, "polarisation_of_plasmon_and_onset": "none, as they are those of the mean ε", "lowest_plasmon_eV": null, "interband_onset_eV": null, "reflectance_percent": {"450 nm": 46, "550 nm": 52, "633 nm": 54, "650 nm": 53}, "permittivity_at_633_nm": {"ε1": 11, "ε2": 27}, "interband_ε2": {"0.5 eV": 4.6, "0.75 eV": 3.6, "1 eV": 3.9, "1.25 eV": 8.7, "1.5 eV": 15, "2 eV": 26, "3 eV": 12, "5 eV": 7.2}, "colour_CIELAB": {"L*": 78, "a*": -1, "b*": 6, "C*": 6}, "sunlight_absorbed_by_an_opaque_piece_percent": 53, "daylight_through_a_10_nm_film_percent": 21, "width_of_hyperbolic_range_eV": 0.0, "absorption_of_a_small_sphere_in_water_um2_per_um3": {"400 to 700 nm": 14, "700 to 1350 nm": 1.8}, "mean_interband_ε2_from_800_to_2500_nm": 6.8}, "structure": {"cell": {"a": 8.434, "b": 12.819, "c": 5.912, "beta": 130.03}, "sites": [["Ag", "8f", 0.1839, 0.0373, 0.0605], ["Sn", "4e", 0, 0.3623, 0.25], ["Se", "4e", 0, 0.1395, 0.25], ["Se", "4e", 0, 0.6464, 0.25]], "relaxed_in": "r²SCAN+rVV10", "starting_structure": "a calculated one from the Alexandria database"}, "ground_state": {"method": "r²SCAN+rVV10", "program": "dft", "energy_above_hull_meV_per_atom": 164, "magnetic_order": "none"}, "notes_on_the_results": {"notes": ["In this method it is a semimetal, whose few free carriers depend on how the Fermi level is smeared. Their plasma energy comes out about 0.5 eV (0.7 along c, 0.5 perpendicular to the bc plane and 0.4 along b), which is too rough to count as a value, and the plasmon gets none either.", "Up to 8 eV, the mean ε₂ of the transitions between bands has a local peak of 27 at 1.9 eV. It is already over 1 at 0.3 eV, the lowest energy that is looked at, so no onset is given.", "At 633 nm, by axis, ε is 2.2 + 30i at 15° from c, 13 + 37i along b and 18 + 13i at 55° from a. Depending on the polarisation, the reflectance runs from 43 to 59%, a contrast of 16 points.", "The absorption of a small sphere of it in water has no strong, clear peak between 0.5 and 5 eV, but rises to 58 μm² per μm³ by 5 eV. The sphere's plasmon needs ε₁ near −3.5 and a small ε₂.", "From 3.52 eV to 6.49 eV, ε₁ is negative for one polarisation and positive for another, and that is the widest of several such stretches. But to count as hyperbolic it has to be larger in size than ε₂ in both, and no such range is 0.05 eV wide. Within that stretch it comes nearest at 4.08 eV, where ε is −2.0 + 7.5i at 28° from c and 1.9 + 7.0i at 12° from a."]}, "run_times": {"this_property": ["r²SCAN+rVV10 single point with independent-particle optics (10 atoms, 240 k-points, 120-point k-mesh for the optics, 153 bands, k·p interpolation between the k-points): 35 s on 16 vCPUs (Intel Xeon)."]}}